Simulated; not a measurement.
{"material": "amorphous Si₇₉Al₁₁Mg₁₀ oxide", "family": "silicate glasses and oxynitrides", "design": {"base": "Si", "second": "Al", "second_percent": 11, "third": "Mg", "third_percent": 10, "fourth": null, "fourth_percent": 0, "nitrogen": 0}, "nominal_atomic_percent": {"Al": 3.87, "Mg": 3.51, "O": 64.85, "Si": 27.77}, "method": "One cell of this glass, which learned potentials quenched from the melt and DFT then relaxed. One cell's values scatter about the glass's. Springs kept the hot anions from pairing. So fast a quench leaves more disorder than a real glass has, and the composition may really crystallise or unmix. VASP then calculated the cells in r²SCAN+rVV10 at one k-point, without spin. A cell counts as relaxed if no force is over 0.15 eV/Å. A learned potential proposes how the ions follow a strain or a field, and directions in which it slides are pinned. That can leave one cell's modulus a fifth too high. The moduli are Voigt's averages, an upper bound. Neighbours are counted within 1.32 times the cation's usual distance to its three nearest anions, and their means are over the cations. The mean bond length averages each kind of bond's median. The formation energy is from the elements' crystals and molecules, whose runs had their own cutoff and k-meshes, with no correction. The electrons' responses are plain r²SCAN's. The spectrum is of independent electrons on a finer mesh, with the empty bands raised by HSE06's shift. Tauc's line is fitted where α is 30,000 to 200,000 per cm, and no gap is given where it ends well below the cells' lowest transitions. The index is at 633 nm, from ε∞ in a finite field, with that spectrum's dispersion.", "check_against_measurements": {"summary": "Against measurements on dense films and bulk glasses of oxides and oxynitrides, this method's mean error, and its root-mean-square error in a change, were: density 1% low and 5% (45 cases); Young's modulus 18% low and 21% (29 cases); index 1% high and 3% (34 cases); dielectric constant κ 3% low and 37% (76 cases); Tauc gap 13% low and 23% (31 cases, and 1 with no value). Over amorphous materials of all sorts, they were 1% high and 2% for 50 bond lengths, and 1% high and 13% for 53 coordination numbers. No formation energy or thermal conductivity was compared.", "properties": {"density": {"bar": "met", "least_change_taken_as_resolved": "12%"}, "Young's modulus": {"bar": "missed, with an error in a change of 21% (23% among films), against a bar of 11% and 64% for predicting no change", "least_change_taken_as_resolved": "26%"}, "refractive index": {"bar": "missed, with an error in a change of 4.1% among films, against a bar of 3.5% and 19% for predicting no change", "least_change_taken_as_resolved": "7%"}, "dielectric constant κ": {"bar": "missed, with an error in a change of 37% (45% among films), against a bar of 15% and 90% for predicting no change", "least_change_taken_as_resolved": "45%"}, "Tauc gap": {"bar": "missed, with an error in a change of 23%, against a bar of 9% and 39% for predicting no change", "least_change_taken_as_resolved": "26%"}, "mean bond length": {"bar": "missed, with an error in a change of 2.7% among films, against a bar of 2% and 22% for predicting no change", "least_change_taken_as_resolved": "4%"}, "mean coordination number": {"bar": "missed, with an error in a change of 13% (15% among films), against a bar of 10% and 69% for predicting no change", "least_change_taken_as_resolved": "17%"}}}, "atoms_in_the_cell": {"Al": 4, "Mg": 3, "O": 65, "Si": 28}, "density_g_per_cm3": 2.272, "youngs_modulus_gpa": 72.954, "mean_coordination": 4.086, "mean_bond_length_angstrom": 1.68, "formation_energy_ev_per_atom": -2.968, "static_dielectric_constant": 4.299, "refractive_index": 1.479, "tauc_gap_ev": 6.984, "bulk_modulus_gpa": 42.853, "shear_modulus_gpa": 29.991, "electronic_dielectric_constant": 2.163, "hse06_gap_between_levels_at_gamma_ev": 5.9, "failures": [], "structure_from_the_learned_potential": {"cubic_cell_side_angstrom": 11.416, "positions_angstrom": {"Al": [[8.513, 2.643, 3.97], [4.438, 3.963, 9.562], [9.301, 5.558, 11.069], [1.212, 0.003, 3.963]], "Mg": [[3.493, 4.576, 5.428], [2.514, 7.466, 7.06], [9.091, 3.228, 1.274]], "O": [[9.34, 6.022, 5.066], [9.477, 3.908, 3.177], [5.273, 3.68, 5.754], [7.614, 6.509, 2.556], [3.506, 3.937, 2.372], [5.551, 2.639, 9.192], [2.117, 10.878, 2.536], [2.255, 10.93, 5.262], [7.733, 3.596, 5.139], [2.651, 5.561, 6.869], [2.888, 3.704, 8.772], [9.569, 2.099, 11.232], [3.914, 1.443, 6.026], [4.866, 5.629, 9.074], [11.004, 3.996, 5.173], [3.78, 8.284, 5.539], [8.514, 8.01, 6.803], [6.426, 1.555, 6.879], [0.93, 8.298, 7.581], [5.16, 2.106, 1.674], [6.677, 11.395, 1.952], [3.994, 10.47, 7.093], [4.316, 3.936, 11.285], [4.476, 7.959, 7.81], [1.804, 0.758, 7.564], [7.97, 4.746, 0.501], [7.176, 3.893, 7.691], [9.456, 5.757, 7.605], [3.48, 8.619, 2.959], [11.323, 10.681, 8.448], [7.923, 8.43, 4.379], [8.805, 10.447, 5.852], [0.456, 4.674, 8.103], [1.6, 5.605, 1.74], [8.2, 1.852, 8.922], [11.033, 5.983, 3.223], [11.091, 8.75, 9.959], [5.842, 4.653, 1.961], [4.485, 10.29, 1.216], [10.754, 0.811, 6.439], [1.799, 3.225, 6.383], [8.599, 7.196, 10.99], [6.283, 9.36, 6.239], [10.684, 6.159, 9.92], [10.908, 1.83, 8.828], [1.677, 7.124, 10.402], [6.21, 6.786, 0.408], [0.997, 1.78, 4.192], [6.542, 7.734, 9.416], [1.884, 4.263, 4.172], [2.146, 9.547, 9.515], [4.134, 7.928, 10.351], [10.497, 4.868, 0.827], [11.209, 7.289, 0.822], [5.578, 7.16, 4.079], [6.848, 9.377, 0.048], [2.353, 8.994, 0.665], [6.317, 8.898, 2.46], [7.661, 2.319, 2.461], [11.036, 10.749, 4.264], [9.613, 4.063, 9.56], [9.147, 1.173, 4.452], [5.875, 1.457, 4.184], [3.291, 6.159, 3.896], [7.05, 5.916, 6.235]], "Si": [[4.749, 9.117, 6.667], [1.96, 4.288, 7.645], [0.163, 0.711, 7.816], [5.404, 1.924, 5.675], [6.821, 2.408, 8.266], [5.028, 7.196, 9.196], [6.079, 10.019, 1.348], [2.519, 5.045, 2.909], [9.582, 2.323, 9.685], [2.642, 8.448, 10.601], [0.1, 7.395, 10.654], [0.675, 9.319, 8.769], [6.912, 5.658, 1.335], [7.885, 9.149, 5.832], [4.725, 3.631, 1.348], [8.6, 6.451, 6.429], [11.409, 5.909, 1.659], [6.818, 4.312, 6.191], [6.32, 1.43, 2.564], [2.931, 0.201, 6.506], [7.125, 7.838, 10.936], [4.042, 7.626, 4.044], [10.466, 5.124, 8.644], [10.171, 4.986, 4.167], [6.918, 7.735, 3.353], [0.959, 3.144, 4.971], [3.069, 9.796, 1.878], [9.961, 0.046, 5.215]]}}, "structure_relaxed_by_dft": {"cubic_cell_side_angstrom": 11.362, "positions_angstrom": {"Al": [[8.468, 2.652, 3.953], [4.409, 3.928, 9.529], [9.25, 5.496, 11.004], [1.204, 0.003, 3.935]], "Mg": [[3.467, 4.54, 5.395], [2.484, 7.422, 6.985], [9.073, 3.211, 1.285]], "O": [[9.276, 6.027, 5.046], [9.437, 3.909, 3.165], [5.243, 3.656, 5.735], [7.611, 6.47, 2.55], [3.478, 3.879, 2.395], [5.511, 2.6, 9.16], [2.123, 10.838, 2.524], [2.221, 10.878, 5.254], [7.697, 3.604, 5.12], [2.638, 5.523, 6.837], [2.863, 3.661, 8.749], [9.535, 2.067, 11.207], [3.896, 1.43, 5.986], [4.853, 5.574, 9.018], [10.929, 3.983, 5.179], [3.754, 8.261, 5.496], [8.472, 7.993, 6.807], [6.406, 1.529, 6.85], [0.884, 8.233, 7.5], [5.138, 2.079, 1.656], [6.683, 11.337, 1.936], [3.967, 10.419, 7.085], [4.291, 3.935, 11.248], [4.449, 7.896, 7.753], [1.809, 0.771, 7.564], [7.918, 4.697, 0.498], [7.141, 3.864, 7.671], [9.391, 5.719, 7.578], [3.479, 8.564, 2.905], [11.245, 10.628, 8.363], [7.909, 8.411, 4.373], [8.774, 10.428, 5.863], [0.442, 4.626, 8.058], [1.599, 5.581, 1.711], [8.165, 1.814, 8.895], [10.994, 5.975, 3.222], [11.019, 8.712, 9.891], [5.799, 4.64, 1.987], [4.484, 10.25, 1.193], [10.722, 0.865, 6.396], [1.79, 3.188, 6.348], [8.573, 7.139, 10.935], [6.25, 9.338, 6.204], [10.638, 6.12, 9.872], [10.866, 1.834, 8.802], [1.663, 7.086, 10.336], [6.18, 6.758, 0.408], [0.98, 1.776, 4.144], [6.524, 7.68, 9.348], [1.839, 4.261, 4.155], [2.126, 9.49, 9.412], [4.122, 7.888, 10.289], [10.45, 4.843, 0.829], [11.151, 7.278, 0.826], [5.572, 7.132, 4.071], [6.84, 9.34, 0.018], [2.335, 8.981, 0.628], [6.312, 8.851, 2.436], [7.63, 2.33, 2.441], [10.98, 10.692, 4.249], [9.55, 4.04, 9.537], [9.095, 1.181, 4.425], [5.861, 1.436, 4.161], [3.282, 6.127, 3.872], [6.988, 5.909, 6.232]], "Si": [[4.722, 9.074, 6.636], [1.951, 4.249, 7.614], [0.168, 0.727, 7.781], [5.387, 1.906, 5.648], [6.788, 2.375, 8.243], [5.009, 7.142, 9.138], [6.076, 9.97, 1.322], [2.502, 5.017, 2.892], [9.537, 2.298, 9.661], [2.629, 8.412, 10.521], [0.087, 7.365, 10.601], [0.646, 9.263, 8.685], [6.879, 5.625, 1.339], [7.856, 9.13, 5.826], [4.696, 3.608, 1.36], [8.541, 6.437, 6.418], [11.356, 5.897, 1.654], [6.775, 4.302, 6.178], [6.307, 1.419, 2.544], [2.914, 0.202, 6.492], [7.106, 7.796, 10.868], [4.034, 7.592, 4.01], [10.41, 5.089, 8.605], [10.117, 4.987, 4.165], [6.916, 7.701, 3.344], [0.933, 3.126, 4.948], [3.064, 9.758, 1.846], [9.918, 0.065, 5.196]]}}, "run_times": ["melt and quench on the learned potential PET-MAD-S 1.6 (with VASP's single points, to correct its pressure), 6 runs (100 to 102 atoms): 3,183 to 8,749 s each on 4 vCPUs (AMD EPYC, Intel Xeon).", "r²SCAN+rVV10 relaxation in VASP, 6 runs (100 to 102 atoms): 252 to 607 s each on 16 vCPUs (AMD EPYC).", "r²SCAN response to a field in VASP, 4 runs (100 to 102 atoms): 1,159 to 1,453 s each on 16 vCPUs (AMD EPYC, Intel Xeon).", "r²SCAN response to a field in VASP (again, by damped steps, as the Born charges had missed their sum rule), 3 runs (100 to 102 atoms): 2,326 to 2,534 s each on 16 vCPUs (AMD EPYC).", "r²SCAN+rVV10 force constants in VASP, 4 runs (100 to 102 atoms): 354 to 738 s each on 16 vCPUs (AMD EPYC).", "r²SCAN+rVV10 elastic constants in VASP, 6 runs (100 to 102 atoms): 497 to 924 s each on 16 vCPUs (AMD EPYC, Intel Xeon).", "HSE06 levels in VASP, 4 runs (100 to 102 atoms): 102 to 164 s each on 16 vCPUs (AMD EPYC, Intel Xeon).", "r²SCAN optical spectrum in VASP, 4 runs (100 to 102 atoms): 374 to 702 s each on 16 vCPUs (AMD EPYC)."]}